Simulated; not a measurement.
{"formula": "Ba2SiS4", "space_group": "P2_1/c", "property": "Bader charges", "method": {"name": "r²SCAN+rVV10, with Bader's analysis of the density", "program": "our DFT code", "known_error": "In our tests on over 100 crystals, our DFT code's and VASP's mean charges of an element differed by 0.01 e in the median, and by about 0.3 e at most, in perchlorates, where our DFT code's match a calculation with all the electrons."}, "notes": ["A Bader charge is not an oxidation state: in a salt it's usually smaller, and in an alloy it also counts how the atoms share the space.", "Our own script averages the atoms' charges, and gives any maximum of the density on a bond between two like atoms of a non-metal or metalloid to those atoms.", "The remaining notes are on the crystal's structure and ground state.", "The gap in r²SCAN+rVV10 is typically 20 to 30% too narrow, by our tests."], "caution": "The crystal's structure or ground state is in some doubt; see the notes after the results.", "values": {"mean_charges_e": {"Ba": 1.51, "Si": 2.69, "S": -1.43}, "mean_basin_volumes_Å3": {"Ba": 26.8, "Si": 5.7, "S": 31.7}}, "structure": {"cell": {"a": 8.234, "b": 8.378, "c": 11.785, "beta": 113.74}, "sites": [["Ba", "4e", 0.0418, 0.1911, 0.3488], ["Ba", "4e", 0.4142, 0.1209, 0.1622], ["Si", "4e", 0.2975, 0.6915, 0.9913], ["S", "4e", 0.1, 0.6294, 0.4538], ["S", "4e", 0.2537, 0.504, 0.0996], ["S", "4e", 0.2757, 0.6066, 0.8163], ["S", "4e", 0.449, 0.2, 0.9086]], "relaxed_in": "r²SCAN+rVV10", "starting_structure": "a guess, made by putting other elements into another crystal's structure, and relaxing or resizing it with learned potentials"}, "ground_state": {"method": "r²SCAN+rVV10", "program": "our DFT code", "energy_above_hull_meV_per_atom": 29, "magnetic_order": "none"}, "notes_on_the_results": {"notes": ["The remaining notes are on the crystal's structure and ground state.", "The crystal lies 29 meV per atom above another structure of this formula, one built by analogy with a form of Sr₂SiS₄, in space group P2_1/m.", "Another structure of this formula, one from the Materials Project in space group Pnma, lies 26 meV per atom below the crystal."]}, "run_times": {"this_property": ["Our DFT code, r²SCAN+rVV10 single point with Bader charges (28 atoms, 60 k-points): 22 s on 16 vCPUs (AMD EPYC)."]}}